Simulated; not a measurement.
{"formula": "AgMoO2(PO4)", "space_group": "P2_1/c", "property": "refractive index and optical absorption", "method": {"name": "r²SCAN by independent particles, moved to HSE06's gap, without excitons, local fields, phonons or spin–orbit coupling", "program": "dft", "known_error": "In our tests on 54 crystals with direct gaps over 1.2 eV, it missed the refractive index measured below the gap by 3% on average, while Abbe numbers were about a quarter too high, and absorption near the edge was often only half the measured."}, "notes": ["The onsets share the error of HSE06's gap. In our tests on 25 oxides of early transition metals to which it gave 2 to 4 eV, HSE06 missed the measured gap, mostly an edge of absorption, by 0.4 eV on average, and was usually too wide.", "Coordinates of k are in the reciprocal axes of the conventional cell.", "The remaining notes are on the crystal's structure and ground state.", "r²SCAN puts Cu's and Ag's filled d levels too high, so such a compound's gap is typically 0.8 to 1.5 eV too narrow, and can close."], "caution": "Some of these results are doubtful; see the notes after them.", "values": {"refractive_index_at_long_wavelengths": 2.08, "electronic_permittivity": 4.31, "refractive_index_at_589_nm": 2.16, "refractive_index_at_589_nm_by_polarisation": {"at 4° from a": 2.05, "along b": 2.16, "nearly perpendicular to the ab plane": 2.27}, "birefringence_at_long_wavelengths": 0.186, "birefringence_at_589_nm": 0.219, "abbe_number": 16, "onset_of_direct_absorption_at_1_per_μm_eV": 3.41, "onset_above_band_gap_eV": 0.06, "onset_of_direct_absorption_at_10_per_μm_eV": 3.66, "direct_absorption_at_589_nm_per_μm": 0, "efficiency_of_an_ideal_solar_cell_0.5_μm_thick_by_direct_absorption_percent": 1.7}, "structure": {"cell": {"a": 6.346, "b": 11.924, "c": 13.408, "beta": 115.66}, "sites": [["Ag", "4e", 0.0829, 0.213, 0.1255], ["Ag", "4e", 0.3725, 0.7019, 0.8587], ["Mo", "4e", 0.1438, 0.1014, 0.8851], ["Mo", "4e", 0.3759, 0.6019, 0.1311], ["P", "4e", 0.1897, 0.1129, 0.4356], ["P", "4e", 0.3663, 0.5414, 0.6233], ["O", "4e", 0.0373, 0.1644, 0.7556], ["O", "4e", 0.0626, 0.5683, 0.1208], ["O", "4e", 0.1072, 0.9613, 0.8581], ["O", "4e", 0.1492, 0.6164, 0.5959], ["O", "4e", 0.1957, 0.2374, 0.4656], ["O", "4e", 0.2741, 0.6752, 0.0078], ["O", "4e", 0.2918, 0.0704, 0.0624], ["O", "4e", 0.2955, 0.096, 0.3526], ["O", "4e", 0.3342, 0.0509, 0.5429], ["O", "4e", 0.444, 0.7037, 0.2316], ["O", "4e", 0.4765, 0.1083, 0.9174], ["O", "4e", 0.4961, 0.5248, 0.7476]], "relaxed_in": "r²SCAN", "starting_structure": "a calculated one from the Materials Project"}, "ground_state": {"method": "r²SCAN", "program": "dft", "energy_above_hull_meV_per_atom": 0, "magnetic_order": "none"}, "notes_on_the_results": {"notes": ["Every transition is moved up by 1.18 eV, which makes the least direct gap 3.36 eV, as in HSE06. That is also its band gap.", "The transition across r²SCAN's least direct gap, at the zone-boundary point k = (0.5, 0, 0), is forbidden or nearly so: its Kane energy 2|p|²/m is under 0.01 eV. The first transition at that point whose mean Kane energy is 1 eV or more lies 1.32 eV higher.", "Some polarisation reaches 1 per μm at 3.40 eV, and at 3.50 eV all of them do, a spread of 0.10 eV. The first polarisation lies at 4° from c and the last nearly perpendicular to the bc plane, 89° apart.", "Up to 10 eV, the mean ε₂, smoothed by 0.1 eV, has peaks of 3.6 at 4.3 eV, 4.0 at 5.3 eV, 3.6 at 6.6 eV and 3.4 at 8.6 eV.", "Spin–orbit coupling, which is left out, narrows the band gap by 0.06 eV, and may move the onsets by as much."]}, "run_times": {"this_property": ["HSE06 single point with band energies (72 atoms, 6 k-points, bands at 6 k-points): 61 s on 32 vCPUs (AMD EPYC).", "r²SCAN single point with independent-particle optics (72 atoms, 20 k-points, 537 bands, k·p interpolation between the k-points): 2.4 min on 16 vCPUs (AMD EPYC).", "r²SCAN single point with independent-particle optics (72 atoms, 20 k-points, 1 k-point for the optics, 139 empty bands): 68 s on 16 vCPUs (AMD EPYC).", "Together these used 90 vCPU-minutes."]}}